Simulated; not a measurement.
{"formula": "Hf3V8Mo", "space_group": "R3m", "property": "plasma frequency and Fermi velocity", "method": {"name": "r²SCAN", "program": "The DFT code and BoltzTraP2 26.3.1", "known_error": "In our tests on 28 metals, its plasma frequencies missed the measured ones by 13% in the median and were mostly too high, most of all in the magnets Fe and FeSn, at 1.7 and 2.6 times the measured."}, "notes": ["BoltzTraP2 interpolated the bands from 826 irreducible k-points. The sums over the Fermi surface are at 300 K, without spin–orbit coupling. The plasma frequency is Drude's, unscreened. All electrons are taken to have one mean free path λ, which isn't calculated. Correlations that make electrons heavier are left out.", "These are the figures of the magnetic order that is given, and can change much with that order.", "The remaining notes are on the crystal's structure and ground state.", "A non-collinear magnetic order, of which none was calculated, may be lower.", "r²SCAN can give a metal moments that are too large, or that the real one lacks, and can choose the wrong order."], "structure": {"cell": {"a": 5.08, "c": 25.276}, "sites": [["Hf", "3a", 0, 0, 0], ["Hf", "3a", 0, 0, 0.1262], ["Hf", "3a", 0, 0, 0.5041], ["V", "3a", 0, 0, 0.3133], ["V", "3a", 0, 0, 0.8151], ["V", "9b", 0.1647, 0.8353, 0.9003], ["V", "9b", 0.1682, 0.8318, 0.3942], ["Mo", "3a", 0, 0, 0.6271]], "relaxed_in": "r²SCAN", "starting_structure": "a calculated one from the Alexandria database"}, "values": {"plasma_frequency_eV": 2.47, "rms_fermi_velocity_1e5_m_per_s": 1.66, "resistivity_times_mean_free_path_1e-16_ohm_m2": 16.0, "lowest_plasma_frequency_eV": 2.21, "highest_plasma_frequency_eV": 2.6, "resistivity_times_mean_free_path_along_best_axis_1e-16_ohm_m2": 15.0, "resistivity_times_mean_free_path_along_worst_axis_1e-16_ohm_m2": 18.6, "spin_polarisation_of_current_percent": 38}, "ground_state": {"method": "r²SCAN", "program": "dft", "energy_above_hull_meV_per_atom": 63, "magnetic_order": "ferromagnetic"}, "notes_on_the_results": {"notes": ["The plasma frequency is 2.60 eV in the ab plane and 2.21 along c, with a root mean square of 2.47.", "The resistivity times λ is 15.0 × 10⁻¹⁶ Ω m² in the ab plane and 18.6 along c, with a harmonic mean of 16.0.", "The mean plasma frequency is 2.05 eV for the majority spin and 1.38 eV for the minority spin, which add in squares. In these sums the two spins have 0.47 and 0.87 states per eV and atom, with root-mean-square velocities of 2.32 and 1.15 × 10⁵ m/s. With one relaxation time, the current's spin polarisation is 38%, in favour of the majority spin."]}, "run_times": {"this_property": ["r²SCAN single point with band energies, 8 runs (12 atoms, 512 k-points, spin-polarised): from 66 s (bands at 58 k-points) to 2.1 min (bands at 413 k-points) on 16 vCPUs (Intel Xeon), summing to 14 min.", "BoltzTraP2, band interpolation and Boltzmann transport, 4 runs (12 atoms, 24 bands): from 7 s (58 irreducible k-points) to 11 s (826 irreducible k-points) on 4 vCPUs (Intel Xeon), summing to 34 s.", "Together these used 3.8 vCPU-hours."]}}